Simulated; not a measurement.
{"formula": "Y2ScIrGa3Ge2", "space_group": "Amm2", "property": "orbital make-up of the electronic states", "method": {"name": "r²SCAN, with Löwdin's projections of the states", "program": "our DFT code", "known_error": "In our tests on 61 crystals, our DFT code and VASP agreed within 0.05 eV on a centre and 1 point on a share nine times in ten, but another choice of orbitals often changes a share by 10 to 60% of itself, and typically moves a centre by 0.1 eV, or by 0.3 for an early metal's d and 0.7 for a metal's p."}, "notes": ["Our DFT code projects the states on free atoms' orbitals, made orthogonal by Löwdin's method, and our own script averages over energy, so counts and shares are approximate.", "A shell's centre is the mean energy of the middle 80% of its filled states, over all its element's atoms, and its marks are the means around their 10% and 90% points. Its count includes its share of the bonds, so a formally empty shell has one too.", "Energies are from the Fermi level, and states are counted down to −12 eV, or −17 for Y 4d, Sc 3d, Ga 4s, Ga 4p, Ge 4s and Ge 4p. A shell may have gaps between its marks, so its centre is a mean and needn't be a level. Weight in a distant band can pull a mark far out, and the centre too.", "Densities of states are of both spins, and are converged to about 5%, except beside narrow peaks and in dips. Those at the Fermi level are averaged over about 0.1 eV, so beside a steep edge they take in its tail.", "The rest of the states lies in shells that aren't named, such as most elements' outer s, or in no orbital, as between the atoms. Most metals' empty p shells aren't projected on, so their neighbours' counts and shares take in part of that weight.", "The d shells of Y and Sc are wide enough to take in part of the neighbours' states, so their weight in the filled states and at the Fermi level can be too high.", "These states are calculated without spin–orbit coupling, which would split Ir 5d."], "structure": {"cell": {"a": 4.154, "b": 11.795, "c": 6.929}, "sites": [["Y", "4d", 0, 0.2061, 0], ["Sc", "2a", 0, 0, 0.3861], ["Ir", "2a", 0, 0, 0.7776], ["Ga", "2b", 0.5, 0, 0.0209], ["Ga", "4e", 0.5, 0.1168, 0.6716], ["Ge", "4e", 0.5, 0.1599, 0.292]], "relaxed_in": "r²SCAN", "starting_structure": "a calculated one from the Open Quantum Materials Database"}, "values": {"filled_shells": {"Y 4d": {"electrons_per_atom": 2.2, "centre_eV": -3.08, "lower_mark_eV": -8.1, "upper_mark_eV": -0.7}, "Sc 3d": {"electrons_per_atom": 1.8, "centre_eV": -2.4, "lower_mark_eV": -6.5, "upper_mark_eV": -0.4}, "Ir 5d": {"electrons_per_atom": 8.0, "centre_eV": -3.3, "lower_mark_eV": -5.0, "upper_mark_eV": -1.9}, "Ga 4s": {"electrons_per_atom": 1.1, "centre_eV": -7.42, "lower_mark_eV": -10.5, "upper_mark_eV": -3.0}, "Ga 4p": {"electrons_per_atom": 2.2, "centre_eV": -4.06, "lower_mark_eV": -9.1, "upper_mark_eV": -1.2}, "Ge 4s": {"electrons_per_atom": 1.3, "centre_eV": -9.3, "lower_mark_eV": -10.9, "upper_mark_eV": -5.1}, "Ge 4p": {"electrons_per_atom": 3.0, "centre_eV": -3.26, "lower_mark_eV": -6.7, "upper_mark_eV": -1.6}}, "states_at_the_fermi_level_per_eV_per_atom": 0.24, "mean_states_per_eV_per_atom_in_ranges_from_the_fermi_level": {"−1.5 to 0 eV": 0.3, "−0.3 to 0 eV": 0.2, "0 to 0.3 eV": 0.32, "0 to 1.5 eV": 0.59}, "shares_at_the_fermi_level_percent": {"Y 4d": 37, "Sc 3d": 24, "Ga 4p": 17, "Ir 5d": 7, "Ge 4p": 7, "Ga 4s": 2, "Ge 4s": 1, "the rest": 5}, "states_at_the_fermi_level_per_eV_per_atom_of_its_element": {"Y 4d": 0.39, "Sc 3d": 0.52, "Ir 5d": 0.16, "Ga 4s": 0.012, "Ga 4p": 0.12, "Ge 4s": 0.013, "Ge 4p": 0.075}}, "ground_state": {"method": "r²SCAN", "program": "our DFT code", "energy_above_hull_meV_per_atom": 3, "magnetic_order": "none"}, "notes_on_the_results": {"notes": ["Within 1.5 eV of the Fermi level the density of states, per eV and atom and averaged over about 0.1 eV, is highest (1.00) at +1.15 eV. Within 1.5 eV of the Fermi level it is lowest (0.17) at −0.70 eV."]}, "run_times": {"this_property": ["Our DFT code, r²SCAN single point with density of states (9 atoms, 324 k-points, 1,936-point k-mesh for the density of states): 54 s on 16 vCPUs (AMD EPYC)."]}}